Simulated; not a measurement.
{"formula": "BaTi4O9", "space_group": "Pmmn", "property": "the electronic and static permittivities, Born charges and optical vibrations at Γ", "method": {"name": "the dielectric response, starting from the crystal as relaxed in B3LYP", "program": "our DFT code", "run_in": "B3LYP", "as_run": ["Our DFT code calculated the response to a field and the vibrations at Γ by perturbation theory in B3LYP, for the relaxed crystal. The force constants come from a coarser k-mesh than usual, and are corrected by the change that r²SCAN shows between the two."], "by_quantity": ["birefringence: B3LYP, of the electrons alone, at long wavelengths; in size", "refractive index: B3LYP, of the electrons alone, at long wavelengths"], "in_general": "Perturbation theory gives the electronic permittivity and, except in most magnets, the Born charges. Where it can't take the ground state's functional, another stands in. Harmonic vibrations give the ions' part. Against measurements, r²SCAN's electronic permittivity was typically 5% off (HSE06's 2%), at worst 31% high or 66% low, and the top frequency 3%. Across 120 crystals, r²SCAN's static permittivity was typically 4% off below 20, and 21% above. Our DFT code gives the electrons' response and force constants. A repeat uses VASP. Our own scripts take slopes where runs give only forces or Berry phases, impose symmetry and sum rules, find the modes, and apply Gonze and Lee's formulas.", "caveats": ["Those differ slightly, which adds to the error of any difference between the runs, and can by itself fail a check."]}, "notes": ["Our DFT code calculated the response to a field and the vibrations at Γ by perturbation theory in B3LYP, for the relaxed crystal. The force constants come from a coarser k-mesh than usual, and are corrected by the change that r²SCAN shows between the two."], "values": {"electronic_permittivity": 4.78, "static_permittivity": 51.4, "refractive_index": 2.186, "birefringence": 0.037, "lowest_optical_vibration_at_Γ_in_cm⁻¹": 43, "highest_vibration_at_Γ_without_the_longitudinal_shift_in_cm⁻¹": 883, "highest_vibration_at_Γ_with_the_longitudinal_shift_in_cm⁻¹": 949}, "structure": {"origin_choice": 2, "cell": {"a": 3.794, "b": 14.686, "c": 6.384}, "sites": [["Ba", "2a", 0.25, 0.25, 0.2201], ["Ti", "4e", 0.25, 0.5386, 0.6971], ["Ti", "4e", 0.25, 0.6284, 0.2474], ["O", "2b", 0.25, 0.75, 0.1659], ["O", "4e", 0.25, 0.0103, 0.345], ["O", "4e", 0.25, 0.0983, 0.7615], ["O", "4e", 0.25, 0.5977, 0.9341], ["O", "4e", 0.25, 0.6497, 0.5398]], "relaxed_in": "B3LYP", "starting_structure": "a calculated one from the Materials Project"}, "notes_on_the_results": {"notes": ["Electronic permittivity ε∞, with the ions held: 4.81 along a, 4.68 along b and 4.85 along c, with a mean of 4.78. Well below the gap and above the vibrations, the mean gives a refractive index of 2.186, and the birefringence is 0.037.", "Born charges in e, as means over directions, with their range over an element's sites: Ba +2.87, Ti +4.96 to +6.23, O −3.16 to −2.64.", "Static permittivity, with the ions free and the cell held: 66.7 along a, 38.1 along b and 49.4 along c, with a mean of 51.4. Of the 46.6 that the ions add to the mean, 9.25 comes from the vibration at 118 cm⁻¹ (kinetic energy 70% Ti and 30% O), 7.25 from that at 58 cm⁻¹ (69% Ba, 18% O and 13% Ti) and 4.40 from that at 57 cm⁻¹ (70% Ba, 16% O and 14% Ti). The polar vibrations' mean frequency, weighted by what each adds and taken over inverse squares, is 93 cm⁻¹.", "Optical vibrations at Γ, without the longitudinal shift, run from 43 to 883 cm⁻¹, and number 81. The lowest one's kinetic energy is 93% Ba, and the highest one's 88% O and 12% Ti. With the field that a long polar wave brings, the highest frequency in any direction is 949 cm⁻¹, and that vibration's kinetic energy is 79% O and 21% Ti."]}, "run_times": {"this_calculation": ["Our DFT code, B3LYP DFPT Γ-point phonons with their ground state (28 atoms, 18 k-points): 45 min on 32 vCPUs (Intel Xeon).", "Our DFT code, r²SCAN DFPT Γ-point phonons with their ground state, 2 runs (28 atoms): 33 s (18 k-points) and 39 s (24 k-points) on 16 vCPUs (AMD EPYC).", "Our DFT code, B3LYP single point (28 atoms, 8 k-points): 12 s on 16 vCPUs (AMD EPYC).", "Our DFT code, B3LYP DFPT permittivity and Born charges with their ground state (28 atoms, 8 k-points): 5.0 min on 16 vCPUs (AMD EPYC).", "Our DFT code, B3LYP DFPT permittivity and Born charges with their ground state (28 atoms, 24 k-points): 10 min on 32 vCPUs (AMD EPYC).", "Our DFT code, r²SCAN DFPT permittivity and Born charges with their ground state (28 atoms, 8 k-points): 70 s on 16 vCPUs (AMD EPYC).", "Our DFT code, r²SCAN DFPT permittivity and Born charges with their ground state (28 atoms, 24 k-points, further k-points of its own for the field's response): 19 s on 16 vCPUs (AMD EPYC).", "Together these used 32 vCPU-hours."]}}